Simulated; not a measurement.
{"formula": "BaCu3O4", "space_group": "Cmmm", "property": "pair of antisites", "of": {"defect": "Ba and Cu on each other's sites", "ends_as": "another defect, in which an exchanged atom lies far from the site that it was given", "charge": 0}, "method": {"name": "r²SCAN supercell, relaxed in a fixed cell", "program": "dft", "known_error": "It wasn't checked against measurement; in seven tests a larger cell changed it by up to 0.34 eV, and may change it by more where the two atoms aren't neighbours or leave their sites."}, "notes": ["Two nearby atoms of unlike elements, from among Ba and Cu, were exchanged in an antiferromagnetic supercell of 64 atoms that repeats every 10.0 Å, and all atoms were relaxed in the fixed cell.", "Only the neutral defect was calculated, though in a crystal with a gap a charged one may cost less.", "An element's sites are numbered in the order in which the structure lists them.", "The remaining notes are on the crystal's structure and ground state.", "r²SCAN can choose the wrong magnetic order, or give one to a crystal that really has none."], "caution": "Some of these results are doubtful; see the notes after them.", "values": {"energy_to_exchange_two_nearby_atoms_eV": 2.34}, "structure": {"cell": {"a": 5.508, "b": 10.974, "c": 3.955}, "sites": [["Ba", "2a", 0, 0, 0], ["Cu", "2c", 0.5, 0, 0.5], ["Cu", "4j", 0, 0.2472, 0.5], ["O", "8q", 0.2425, 0.3721, 0.5]], "relaxed_in": "r²SCAN", "starting_structure": "a calculated one from the Materials Project"}, "ground_state": {"method": "r²SCAN", "program": "dft", "energy_above_hull_meV_per_atom": 11, "magnetic_order": "antiferromagnetic"}, "notes_on_the_results": {"notes": ["The cheapest pair is Ba–Cu1 (3.39 Å), whose exchange takes 2.34 eV.", "The exchanged Cu ends 1.3 Å and the exchanged Ba ends 1.5 Å from the site that it was given, so the energy is that of what the swap turns into, and not of a plain pair of antisites. The distances that shorten by 0.4 Å or more, to under 3.6 Å, are 1 Ba–Cu from 3.95 to 2.95 Å, 2 Cu–Cu from 3.39 to 2.48 Å, 4 Cu–O from 2.81 to 2.04 Å, 1 Ba–O from 4.40 to 2.98 Å, 1 Ba–O from 4.40 to 3.12 Å, 1 Cu–Cu from 4.38 to 3.59 Å and 2 more, which may include new bonds. Besides, 1 Cu and 1 Ba move by 1.3 to 1.5 Å.", "The exchanged atoms' moments: Cu −0.5 μB, against −0.5 on its own site. Each is counted in a sphere whose size follows the atom's shortest bond, so part of a change can come from that. The crystal's gap in r²SCAN is 0.58 eV, and the swap leaves 1.0 empty states in it, about 0.3 eV above the valence band.", "A learned potential (PET-OMat) gave DFT its first guesses, and found no other low minimum by pushing the atoms around this pair, leaving aside any in which it goes back. Also relaxed: Ba–Cu2 (3.36 Å), 0.16 eV higher.", "The remaining notes are on the crystal's structure and ground state.", "Learned potentials relaxed some other structures of this formula and put them higher, and DFT didn't calculate them, so one may still be lower.", "Without a U, the gap in r²SCAN of a compound with moments on an open d shell can be several times too narrow."]}, "run_times": {"this_property": ["The learned potential PET-OMat, relaxations of a supercell with an antisite pair (64 atoms, 2 defect positions): 59 s on 16 vCPUs (Intel Xeon).", "r²SCAN relaxation in a fixed cell, 3 runs (64 atoms, 16 k-points, spin-polarised): from 2.2 min to 2.4 min (both of those: 5 steps) on 16 vCPUs (AMD EPYC), summing to 6.9 min.", "r²SCAN single point, 5 runs (spin-polarised): from 21 s (16 atoms, 180 k-points) to 3.7 min (64 atoms, 45 k-points) on 16 vCPUs (AMD EPYC), summing to 8.3 min.", "r²SCAN single point (16 atoms, 64 k-points, spin-polarised): 14 s on 4 vCPUs (AMD EPYC).", "Together these used 4.3 vCPU-hours.", "Its runs, timed or not, include those on the perfect crystal."]}}